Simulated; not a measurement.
{"molecule": "ZnCl", "what": "The cross section and rate for the ionisation of zinc monochloride by electrons, with its polarisability, in the gas", "formula": "ClZn", "about": "Each species is calculated as one molecule in vacuum, in its lowest form found. Molecules are chosen to fill series, and some have never been made.", "series": ["The ions of MCl, in the gas", "The ions of ZnX, in the gas"], "method": {"structure": "The lowest form found of the neutral, a doublet, from starts that the learned potential OrbMol-v2 proposed. It was relaxed in ωB97X-D3(BJ), in PySCF.", "cross_section": "The binary-encounter-Bethe (BEB) model of Kim and Rudd (Phys. Rev. A 50, 3954), a formula with no fitted constant, on the binding and kinetic energies of Hartree–Fock orbitals from PySCF 2.15.1. Those are in def2-TZVP. The level with the largest share (98%) of the orbital that ωB97X-D3(BJ)'s ion lacks is moved to ωB97M-V's vertical ionisation energy, as is any that lies above that, and the others keep Hartree–Fock's energies, which are often too deep. The rates depend strongly on those levels, so they're rougher than the peak. It's the total over all the ions that a collision gives, but leaves out excitation followed by autoionisation. Orbitals of like energies are listed together. Atoms beyond Ne have that basis uncontracted, and SBKJC core potentials, after Huo and Kim (Chem. Phys. Lett. 319, 576). Ionisation from those cores is left out.", "on_G₀W₀'s_levels": "The same sum, on ωB97X-D3(BJ)'s orbitals in that basis, with their binding energies from PySCF's G₀W₀ (density-fitted, by analytic continuation), and with no level moved. Each estimates a band of the photoelectron spectrum, without spin–orbit coupling, though beyond about 20 eV a real band often breaks up into satellites. Levels that DFT puts deeper than 40 eV only keep DFT's energies, and are marked so. A level's make-up is Löwdin's, in the free atoms' orbitals. Each spin has levels of its own, which only roughly stand for the ion's multiplets.", "dipole_and_polarisability": "ωB97M-V without its VV10 term, in PySCF, with all electrons in x2c-TZVPPall and diffuse functions. The polarisability is the electronic part alone, from the dipole in small static fields."}, "checks_against_measurements": ["On 13 measured peak cross sections of main-group molecules (etchants, CO2 and halides of Si, Ga, Ge and Sn), BEB on Hartree–Fock's levels is off by a mean of 1.54 Å² (20.6%), and it misses the limits that were set beforehand (20% in values, 50% in their differences, and 85% of those with the right sign). Its mean signed error is -9.8%, and its largest is 3.71 Å². Its differences between related molecules are 38% off, and 10 of the 11 that are clearly not zero have the right sign. On those 13, BEB on G₀W₀'s levels is off by 22.7%, and misses the limits too. On 7 more (alcohols, oxides of nitrogen and C2H2), which are too few to judge, the two are off by 12.5% and 20.6%, or 16.1% and 19.5% with a rough value for SiMe4.", "The rates, and the cross sections away from the peak, aren't checked.", "On 240 measured photoelectron bands up to 20 eV, of 50 small closed-shell molecules with no metal (matched in order), G₀W₀ is off by a mean of 0.24 eV (1.6%) and at most 1.0 eV, which passes the limit of 3% that was set beforehand. On 58 measured first bands of closed shells, many with heavy atoms, G₀W₀ is off by a mean of 0.15 eV (1.3%) and at most 0.5 eV, which passes the limit of 3% that was set beforehand. Radicals' aren't checked.", "On 16 measured polarisabilities (of hydrides, halides, three metallocenes and OsO4), ωB97M-V is off by a mean of 0.31 Å³ (3.6%), which passes the limit of 6% that was set beforehand, as do its trends. It had no case like this one, so this counts as unchecked."], "vertical_ionisation_energy_eV": {"ωB97M-V": 8.98, "PBE0-D3(BJ)": 9.07, "r²SCAN-D4": 9.25, "B2GP-PLYP-D3(BJ)": 9.02, "CCSD(T)": 8.97}, "Hartree–Fock_orbitals_[binding_eV,kinetic_eV,electrons]": [[8.9, 16.2, 1, "moved to the ionisation energy"], [11.8, 24.5, 4], [12.8, 27.6, 1], [13.7, 27.7, 1], [22.7, 299.2, 10], [28.3, 20.7, 2], [107.3, 151.1, 6], [159.5, 79.2, 2]], "BEB_cross_section_Å²": {"10 eV": 0.127, "12 eV": 0.418, "15 eV": 1.47, "20 eV": 2.99, "30 eV": 4.8, "50 eV": 6.18, "70 eV": 6.39, "100 eV": 6.15, "200 eV": 4.97, "500 eV": 3.12, "1000 eV": 1.98}, "its_peak": {"eV": 68, "Å²": 6.39}, "BEB_rate_coefficient_for_Maxwellian_electrons_m³_per_s": {"kT = 2 eV": {"value": 2.6e-16, "with_the_methods'_highest_and_lowest_ionisation_energies": [2.3e-16, 2.6e-16]}, "kT = 3 eV": {"value": 1.9e-15, "with_the_methods'_highest_and_lowest_ionisation_energies": [1.8e-15, 1.9e-15]}, "kT = 5 eV": {"value": 1.1e-14, "with_the_methods'_highest_and_lowest_ionisation_energies": [1.1e-14, 1.1e-14]}, "kT = 10 eV": {"value": 5.1e-14, "with_the_methods'_highest_and_lowest_ionisation_energies": [5e-14, 5.1e-14]}}, "on_G₀W₀'s_levels": {"G₀W₀_levels_[binding_eV,kinetic_eV,electrons,make-up]": [[8.9, 20.5, 1, "64% Zn 4s, 23% Cl 3p"], [11.3, 27.5, 4, "98% Cl 3p"], [12.5, 33.5, 1, "75% Cl 3p"], [13.1, 36.3, 1, "68% Cl 3p, 25% Zn 4s"], [18.2, 298.7, 10, "98% Zn 3d"], [24.1, 17.5, 2, "93% Cl 3s"], [91.3, 150.4, 6, "100% Zn 3p", "DFT's"], [138.6, 78.7, 2, "100% Zn 3s", "DFT's"]], "BEB_cross_section_Å²": {"10 eV": 0.119, "12 eV": 0.493, "15 eV": 1.58, "20 eV": 3.13, "30 eV": 5.16, "50 eV": 6.68, "70 eV": 6.95, "100 eV": 6.75, "200 eV": 5.54, "500 eV": 3.53, "1000 eV": 2.26}, "its_peak": {"eV": 71, "Å²": 6.95}, "BEB_rate_coefficient_for_Maxwellian_electrons_m³_per_s": {"kT = 2 eV": 2.7e-16, "kT = 3 eV": 2e-15, "kT = 5 eV": 1.2e-14, "kT = 10 eV": 5.4e-14}, "agreement": "Its first level, at 8.94 eV, is within 1% of ωB97M-V's vertical ionisation energy. Its peak is 9% above that on Hartree–Fock's levels, and its rate at kT = 3 eV is 6% above theirs."}, "in_ωB97M-V": {"dipole_moment_D": 2.77, "mean_polarisability_Å³": 7.11}, "atoms_in_ωB97X-D3(BJ)_Å": "Zn 0.000 0.000 0.000; Cl 0.016 0.743 2.024", "run_times": ["ωB97X-D3(BJ) relaxations of a neutral species, with its vibrations, and its single points in four functionals and with spin–orbit coupling, and its ions at that structure, its Hartree–Fock orbitals and its dipole in small fields, in PySCF (2 atoms): 96 s on 4 vCPUs (AMD EPYC).", "ωB97X-D3(BJ) single points of a neutral and its cation, with the neutral's Hartree–Fock orbitals and G0W0 levels, in PySCF (2 atoms): 21 s on 4 vCPUs (AMD EPYC)."]}